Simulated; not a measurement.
{"formula": "BaSrCa6", "space_group": "P-6m2", "property": "Bader charges", "method": {"name": "r²SCAN, with Bader's analysis of the density", "program": "our DFT code", "known_error": "In our tests on over 100 crystals, our DFT code's and VASP's mean charges of an element differed by 0.01 e in the median, and by about 0.3 e at most, in perchlorates, where our DFT code's match a calculation with all the electrons."}, "notes": ["A Bader charge is not an oxidation state: in a salt it's usually smaller, and in an alloy it also counts how the atoms share the space.", "Our own script averages the atoms' charges, and gives any maximum of the density on a bond between two like atoms of a non-metal or metalloid to those atoms.", "Electrons between the atoms, as in an electride, count as an atom's unless the density has a maximum there."], "caution": "The crystal's structure or ground state is in some doubt; see the notes after the results.", "values": {"mean_charges_e": {"Ba": 0.55, "Sr": 0.93, "Ca": -0.25}, "mean_basin_volumes_Å3": {"Ba": 43.8, "Sr": 32.2, "Ca": 50.7}}, "structure": {"cell": {"a": 8.124, "c": 6.649}, "sites": [["Ba", "1a", 0, 0, 0], ["Sr", "1d", "1/3", "2/3", 0.5], ["Ca", "3j", 0.5025, 0.4975, 0], ["Ca", "3k", 0.8299, 0.1701, 0.5]], "relaxed_in": "r²SCAN", "starting_structure": "a calculated one from the Alexandria database"}, "ground_state": {"method": "r²SCAN", "program": "our DFT code", "energy_above_hull_meV_per_atom": 34, "magnetic_order": "none", "kind_of_order_is_decided_in_this_method": false}, "notes_on_the_results": {"notes": ["The remaining notes are on the crystal's structure and ground state.", "A rougher run with a net moment of 1 μB held in the primitive cell lay 26 meV per atom lower, so a state with moments probably lies lower."]}, "run_times": {"this_property": ["Our DFT code, r²SCAN single point with Bader charges (8 atoms, 288 k-points): 36 s on 4 vCPUs (AMD EPYC)."]}}